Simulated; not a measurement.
{"formula": "(H3O)2ZrF6", "space_group": "C2/c", "property": "orbital make-up of the electronic states", "method": {"name": "r²SCAN+rVV10, with Löwdin's projections of the states", "program": "our DFT code", "known_error": "In our tests on 61 crystals, our DFT code and VASP agreed within 0.05 eV on a centre and 1 point on a share nine times in ten, but another choice of orbitals often changes a share by 10 to 60% of itself, and typically moves a centre by 0.1 eV, or by 0.3 for an early metal's d and 0.7 for a metal's p."}, "notes": ["Our DFT code projects the states on free atoms' orbitals, made orthogonal by Löwdin's method, and our own script averages over energy, so counts and shares are approximate.", "A shell's centre is the mean energy of the middle 80% of its filled states, over all its element's atoms, and its marks are the means around their 10% and 90% points. Its count includes its share of the bonds, so a formally empty shell has one too.", "What a shell has below the lowest energy that is counted, as in the 2s bands of N, O and F, is left out, so its count can be short.", "Energies are from the valence-band top, and states are counted down to −12 eV. A shell may have gaps between its marks, so its centre is a mean and needn't be a level. Weight in a distant band can pull a mark far out, and the centre too.", "The shares of the highest filled and the lowest empty state are means over any states that are degenerate with them. Those within 0.3 eV can differ, since a flatter band nearby can outweigh that state.", "The rest of the states lies in shells that aren't named, such as most elements' outer s, or in no orbital, as between the atoms. Most metals' empty p shells aren't projected on, so their neighbours' counts and shares take in part of that weight.", "The remaining notes are on the crystal's structure and ground state.", "The gap in r²SCAN+rVV10 is typically 20 to 30% too narrow, by our tests."], "structure": {"cell": {"a": 6.892, "b": 12.484, "c": 6.662, "beta": 109.51}, "sites": [["Zr", "4e", 0, 0.0498, 0.25], ["O", "8f", 0.0688, 0.3227, 0.0011], ["H", "8f", 0.0846, 0.3184, 0.573], ["H", "8f", 0.1164, 0.2693, 0.1207], ["H", "8f", 0.1147, 0.3979, 0.0547], ["F", "8f", 0.0078, 0.0916, 0.5563], ["F", "8f", 0.1883, 0.1906, 0.3042], ["F", "8f", 0.2018, 0.5009, 0.1401]], "relaxed_in": "r²SCAN+rVV10", "starting_structure": "a calculated one from the Materials Project"}, "values": {"filled_shells": {"Zr 4d": {"electrons_per_atom": 1.5, "centre_eV": -2.72, "lower_mark_eV": -3.5, "upper_mark_eV": -1.4}, "O 2p": {"electrons_per_atom": 5.0, "centre_eV": -3.86, "lower_mark_eV": -6.6, "upper_mark_eV": -0.5}, "H 1s": {"electrons_per_atom": 0.4, "centre_eV": -6.34, "lower_mark_eV": -6.7, "upper_mark_eV": -4.5}, "F 2p": {"electrons_per_atom": 5.6, "centre_eV": -1.43, "lower_mark_eV": -3.1, "upper_mark_eV": -0.3}}, "shares_within_0.3_eV_of_the_valence_band_top_percent": {"F 2p": 86, "O 2p": 13, "the rest": 1}, "shares_within_0.3_eV_of_the_conduction_band_bottom_percent": {"Zr 4d": 82, "F 2p": 14, "the rest": 3}, "shares_of_the_highest_filled_state_percent": {"F 2p": 89, "O 2p": 11}, "shares_of_the_lowest_empty_state_percent": {"Zr 4d": 89, "F 2p": 10, "the rest": 1}}, "ground_state": {"method": "r²SCAN+rVV10", "program": "our DFT code", "energy_above_hull_meV_per_atom": 0, "magnetic_order": "none"}, "run_times": {"this_property": ["Our DFT code, r²SCAN+rVV10 single point with density of states (30 atoms, 100 k-points, 900-point k-mesh for the density of states): 40 s on 16 vCPUs (AMD EPYC)."]}}